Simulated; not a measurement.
{"formula": "InGeTe3", "space_group": "R-3", "property": "point defect", "of": {"defect": "Se on Te's site"}, "method": {"name": "r²SCAN+rVV10 supercell at one k-point, searched from several starting structures in PBEsol, corrected for its size, and set against HSE06's band edges", "program": "VASP 6.6.1, with our DFT code for the band edges and the permittivity, and pydefect 0.10.1 for the correction", "known_error": "This sort of defect wasn't checked systematically, but donors' levels deeper than 0.1 eV were 0.4 eV from measured ones on average, and anion vacancies' 0.6 eV; formation energies were 0.5 eV off for Schottky and Frenkel pairs, nearly all in halides, and a like calculation of neutral oxygen vacancies was 0.8 eV off."}, "notes": ["Charges from +2 to −2 were calculated, in a supercell of 50 atoms whose images lie 10.9 Å apart. There, at one mean-value k-point, away from Γ, VASP relaxed 15 defect structures with PBEsol, and then, with r²SCAN+rVV10, the best at each charge that the defect held. A relaxation stops, often at its first step in the second functional, once it is predicted to gain under 4 meV more in the first or 8 meV in the second, and that gain is counted. One that runs out of steps may have up to 50 meV left. The size correction (after Kumagai and Oba) uses a static permittivity of 10 to 22 by axis.", "An electron that might trap itself beside it wasn't sought. Only the nearest neighbours are listed, so longer bonds may be left out.", "The remaining notes are on the crystal's structure and ground state.", "Without spin–orbit coupling, a narrow gap in r²SCAN+rVV10 of a compound of Sb, Te, Hg or Tl can be too wide as well as too narrow.", "With spin–orbit coupling a gap in r²SCAN+rVV10 is usually too narrow, so it needn't be nearer the real one than the gap without."], "values": {"host_band_gap_eV": 1.15, "stable_charges": [0], "transition_levels": [], "formation_energy_with_fermi_level_at_valence_band_top_eV": {"0": 0.06}, "formation_energy_with_fermi_level_in_mid_gap_eV": 0.06, "growth_for_these_energies": {"favours_the_defect": "most", "chemical_potentials_from_elements_at_0_K_eV": {"Se": -0.42, "Te": 0.0}, "in_equilibrium_with": ["solid InGeSe₃ from OQMD"]}}, "structure": {"cell": {"a": 7.144, "c": 21.591}, "sites": [["In", "6c", 0, 0, 0.1664], ["Ge", "6c", 0, 0, 0.4442], ["Te", "18f", 0.0012, 0.348, 0.4119]], "relaxed_in": "r²SCAN+rVV10", "starting_structure": "a calculated one from the Open Quantum Materials Database"}, "ground_state": {"method": "r²SCAN+rVV10", "program": "our DFT code", "energy_above_hull_meV_per_atom": 0, "magnetic_order": "none"}, "notes_on_the_results": {"notes": ["Aligned by the mean electrostatic potential, HSE06's valence-band top lies 0.18 eV below r²SCAN+rVV10's, and its conduction-band bottom 0.11 eV above r²SCAN+rVV10's, whose gap is 0.85 eV with the supercell's settings. These values leave out spin–orbit coupling, which narrows the ground state's gap by 0.16 eV. Unless it is said below, a deep level stays put while those edges move, so its depth changes by that edge's shift.", "The defect is neutral at every Fermi level, with no level in the gap.", "At a charge of 0, it has 1 Ge at 2.39 Å and 2 In at 2.86 Å, where Te had 1 Ge at 2.58 Å and 2 In at 3.01 Å."]}, "run_times": {"this_property": ["Our DFT code, r²SCAN single point, 2 runs (10 atoms): 7 s (50 k-points) and 13 s (128 k-points) on 4 vCPUs (AMD EPYC).", "Our DFT code, r²SCAN single point with band energies, 2 runs (10 atoms, 81 k-points): 7 s (bands at 60 k-points) and 8 s (bands at 88 k-points) on 16 vCPUs (AMD EPYC).", "Our DFT code, r²SCAN single point with band energies, 5 runs (10 atoms): from 10 s (81 k-points, bands at 7 k-points) to 23 s (81 k-points, bands at 19 k-points) on 4 vCPUs, summing to 69 s.", "Our DFT code, HSE06 single point with band energies (10 atoms, 4×4×4 k-mesh, bands at 3 k-points): 1.7 min on 16 vCPUs (AMD EPYC).", "Our DFT code, r²SCAN DFPT Γ-point phonons, permittivity and Born charges with their ground state (10 atoms, 81 k-points, 9×9×9 k-mesh for the density and further k-points of its own for the field's response): 2.8 min on 16 vCPUs (AMD EPYC).", "pydefect, finite-size charge corrections, 12 runs: 2 to 3 s each on 4 vCPUs (AMD EPYC), summing to 25 s.", "Its runs, timed or not, include those on the perfect crystal, and any on an element, but not those behind its hull of competing phases."]}}